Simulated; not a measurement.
{"formula": "Ir", "space_group": "Fm-3m", "property": "the thermal expansion, the Grüneisen parameter, and the volume and bulk modulus when warm", "method": {"name": "quasi-harmonic phonons, starting from the crystal as relaxed in r²SCAN", "program": "The DFT code; the learned potential PET-OMAD; the learned potential PET-MAD; the learned potential PET-OMat", "settings": {"functional": "PBEsol", "axes": false}, "run_in": "PBEsol", "by_quantity": ["bulk modulus: PBEsol, Reuss's bound at 300 K, on the crystal relaxed again in that", "Grüneisen parameter, linear thermal expansion: PBEsol, quasi-harmonic to first order, at 300 K, on the crystal relaxed again in that", "heat capacity: PBEsol, quasi-harmonic to first order, at constant pressure, with the electrons' part, if any, at 300 K, on the crystal relaxed again in that", "mean linear thermal expansion: PBEsol, quasi-harmonic to first order, on the crystal relaxed again in that"], "in_general": "Phonons at a few wavevectors are calculated with the crystal pulled and pushed, after relaxing it in the chosen functional. Grüneisen's relation gives the expansion, at the volume of 0 K. Further anharmonicity and magnetic disorder are left out. For 50 simple crystals at 300 K, PBEsol and r²SCAN were typically 5–10% off measurement, and one time in ten a quarter off (Adachi, 2009; Corruccini and Gniewek, 1961; others). The DFT code gives the forces and stresses. Our own scripts take the compliance and the phonons by finite differences, and sum over the modes. Learned potentials, on structures that they relaxed, usually guide the choice of wavevectors and swelling.", "caveats": ["Learned potentials only chose its wavevectors and screened its stability.", "This first-order formula was chosen here over the full quasi-harmonic one because it matched measured expansions better, and this crystal may have been among those compared."]}, "structure": {"cell": {"a": 3.844}, "sites": [["Ir", "4a", 0, 0, 0]], "relaxed_in": "r²SCAN", "starting_structure": "a measured one from the Crystallography Open Database"}, "values": {"mean_linear_thermal_expansion_at_300_K_by_PBEsol_in_10⁻⁶/K": 6.1, "mean_linear_thermal_expansion_from_300_to_1000_K_by_PBEsol_in_10⁻⁶/K": 6.4, "mean_Grüneisen_parameter_at_300_K_by_PBEsol": 2.42, "thermal_pressure_coefficient_at_300_K_by_PBEsol_in_MPa/K": 7.01, "Reuss_bulk_modulus_at_300_K_by_PBEsol_in_GPa": "376.0 (and 385.9 at 0 K without vibrations)", "heat_capacity_at_constant_pressure_at_300_K_by_PBEsol_in_J/(K·mol_of_atoms)": 24.9, "volume_at_300_K_with_vibrations_by_PBEsol_in_Å³_per_atom": "14.13 (and 14.05 without them)", "mean_linear_thermal_expansion_at_300_K_in_the_full_quasi-harmonic_approximation_by_PBEsol_in_10⁻⁶/K": 6.4, "share_of_the_positive_part_of_the_expansion_at_300_K_that_modes_with_a_negative_Grüneisen_parameter_cancel_by_PBEsol_in_%": 0}, "notes_on_the_results": {"notes": ["Thermal expansion, quasi-harmonic to first order, in the DFT code with PBEsol, after relaxing the crystal again in that method, to 14.05 Å³ per atom. The phonons are frozen waves at 6 special wavevectors, in supercells of up to 6 atoms, with the crystal pulled and pushed by up to 0.8%. The wavevectors were chosen by the learned potentials PET-OMAD and PET-MAD, which give 5.6 and 7.5 × 10⁻⁶/K for the mean coefficient, on structures that the potentials relaxed and DFT didn't. In our tests such a set typically missed a denser one's mean coefficient by 1%, and one time in ten by 4%.", "At 300 K the mean linear coefficient is 6.1 × 10⁻⁶/K. The mean coefficient is 4.3 at 100 K, 5.7 at 200 K, 6.3 at 400 K, 6.4 at 500 K, 6.5 at 700 K, 6.6 at 1000 K and 6.8 at 1300 K, and averages 6.4 from 300 to 1000 K. The modes and the stiffness are kept as at 0 K, so a real crystal's coefficient usually rises further when hot.", "At 300 K the coefficient is the mean Grüneisen parameter, 2.42, times the heat capacity, 2.89 J/(K cm³), over three times the bulk modulus, 382.5 GPa by Reuss's bound, all at the volume that zero-point motion gives at 0 K. The first two multiply to the thermal pressure coefficient, by which the pressure rises at fixed volume: 7.01 MPa/K. The full quasi-harmonic approximation, which lets the crystal soften as it swells and here, as a simplification, takes each frequency as a straight line in the strain, gives 6.4 × 10⁻⁶/K, which is no surer.", "The lowest third of the modes, at 118 cm⁻¹ on average, have a Grüneisen parameter of 1.97, and add 1.6 × 10⁻⁶/K to the mean coefficient. For the middle third (147 cm⁻¹) those are 2.56 and 2.1, and for the highest (181 cm⁻¹) 2.81 and 2.3. In our test, a finer set of wavevectors typically moved such a parameter by under 0.1, but by up to 0.4, and a frequency by up to 6%. The electrons add 0.1 × 10⁻⁶/K to the mean coefficient. No mode at these wavevectors has a negative Grüneisen parameter.", "Zero-point motion changes the static crystal's volume by +0.21%, and warming to 300 K by a further +0.39%, which makes 14.13 Å³ per atom. That takes the bulk modulus from the static crystal's 385.9 GPa to 376.0. The heat capacity at 300 K is 24.5 J/(K·mol of atoms) at constant volume, and 24.9 at constant pressure. Of each, 0.7 is the electrons'.", "The calculated modes' frequencies follow, in cm⁻¹ at the volume of 0 K, with each one's Grüneisen parameter under an even pressure in brackets. At q = (1/6, 1/6, 1/6), which stands for 7.4% of the zone: 2 × 70 (1.66), 130 (2.25). At L, which stands for 3.7% of the zone: 2 × 119 (1.96), 203 (2.92). At q = (1/2, 1/6, 1/6), which stands for 22.2% of the zone: 118 (2.16), 140 (1.88), 180 (2.50). At q = (1/2, 1/2, 1/6), which stands for 22.2% of the zone: 119 (1.93), 140 (2.50), 186 (2.85). At q = (5/6, 1/6, 1/6), which stands for 22.2% of the zone: 140 (2.46), 160 (2.52), 189 (2.87). At q = (5/6, 1/2, 1/6), which stands for 22.2% of the zone: 145 (3.07), 151 (2.23), 171 (3.07). Here q is in the reciprocal axes of the conventional cell.", "In DFT the crystal is stable at the wavevectors that were calculated, near the volume that zero-point motion gives it, and hasn't been tested elsewhere. The electrons are smeared by 0.25 eV, which can hide an instability that comes from states near the Fermi level. The crystal is stable throughout the zone in the learned potentials PET-OMAD, PET-MAD and PET-OMat, on structures that the potentials relaxed and DFT didn't. Left out are defects, melting and other changes of phase, and any anharmonicity beyond the modes' shift with strain."], "on_the_method": {"caveats": ["The wavevectors were chosen by the learned potentials PET-OMAD and PET-MAD, which give 5.6 and 7.5 × 10⁻⁶/K for the mean coefficient, on structures that the potentials relaxed and DFT didn't. In our tests such a set typically missed a denser one's mean coefficient by 1%, and one time in ten by 4%.", "For the middle third (147 cm⁻¹) those are 2.56 and 2.1, and for the highest (181 cm⁻¹) 2.81 and 2.3. In our test, a finer set of wavevectors typically moved such a parameter by under 0.1, but by up to 0.4, and a frequency by up to 6%."]}}, "run_times": {"this_calculation": ["PBEsol single point, 19 runs: from 1 s (1 atom, 9×9×9 k-mesh) to 18 s (6 atoms, 350 k-points) on 4 vCPUs, summing to 2.2 min.", "PBEsol relaxation, 2 runs (1 atom): 2 s (18×18×18 k-mesh, 5 steps) and 5 s (24×24×24 k-mesh, 4 steps) on 4 vCPUs (AMD EPYC).", "The learned potential PET-OMAD, relaxation, and quasi-harmonic phonons in supercells (1-atom unit cell): 27 s on 4 vCPUs (AMD EPYC).", "The learned potential PET-MAD, relaxation, and quasi-harmonic phonons in supercells (1-atom unit cell): 37 s on 4 vCPUs (AMD EPYC).", "The learned potential PET-OMat, relaxation, and quasi-harmonic phonons in supercells (1-atom unit cell): 26 s on 4 vCPUs (AMD EPYC).", "Together these used 15 vCPU-minutes."]}}